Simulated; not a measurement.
{"formula": "BiInO3", "space_group": "R3c", "property": "spontaneous polarisation and its reversal", "method": {"name": "r²SCAN, by the Berry phase along a path from a relaxed non-polar structure, at 0 K", "program": "The DFT code, with our own scripts for that structure, the path, the branch and the barrier", "known_error": "In our tests on 22 ferroelectric phases, the polarisation at 0 K was typically 28% from the one measured at finite temperature and usually too high, by half or more in all five with barriers under 5 meV per atom. At worst it was 6.6 times the measured one in SrBi₂Ta₂O₉ and 3.5 times in Sn₂P₂S₆, or 1.9 and 2.3 times other published values, which we took up only after seeing those misses. No measurement tests the barrier or the field."}, "notes": ["The polarisation is the change from the reference, a non-polar structure halfway to the reversed crystal, on the one branch that the Berry phase follows over 7 points of a path from there to the crystal, which are interpolated and not relaxed. It is the charge that this route carries, and one that moves other atoms, or turns whole molecules, can give another size or the opposite sign.", "The reference was relaxed with its symmetry held, and is given with its own axes, origin and order of sites.", "The shifts of the crystal's sites run from the reference to the crystal, and are measured from the mean of the O atoms.", "The reference is the top of the path. Another route could be easier.", "The ideal field comes from the path's steepest slope of the energy against the polarisation, with the whole crystal turning over at once. Real crystals switch at far lower fields, by moving the walls between domains, if they don't break down first.", "References were sought only in the crystal's primitive cell. An antipolar order that needs a larger cell wasn't tried, and could lie far lower, even below the crystal.", "Where a cation has a lone pair, as Pb, Bi and Sn can, r²SCAN can greatly overstate the polar distortion, as it did in PbTiO₃ and Sn₂P₂S₆.", "The values leave out spin–orbit coupling.", "The remaining notes are on the crystal's structure and ground state.", "With spin–orbit coupling a gap in r²SCAN is usually too narrow, so it needn't be nearer the real one than the gap without."], "caution": "Some of these results are doubtful; see the notes after them.", "structure": {"cell": {"a": 5.862, "c": 14.612}, "sites": [["Bi", "6a", 0, 0, 0], ["In", "6a", 0, 0, 0.2165], ["O", "18b", 0.0931, 0.3679, 0.2753]], "relaxed_in": "r²SCAN", "starting_structure": "a calculated one from the Alexandria database"}, "values": {"spontaneous_polarisation_μC_per_cm2": 107, "switching_barrier_upper_bound_meV_per_atom": 115, "polar_well_depth_upper_bound_meV_per_atom": 115, "ideal_switching_field_upper_bound_MV_per_cm": 17.9, "its_components_along_the_axes_μC_per_cm2": {"c": 107}, "quanta_between_branches_μC_per_cm2": {"c": 162}, "shifts_along_the_polarisation_Å": {"Bi": 0.85, "In": 0.36, "O": 0.0}, "reference_band_gap_eV": 2.37, "reference_energy_above_the_crystal_meV_per_atom": 115, "reference_structure": {"space_group": "R-3c", "cell": {"a": 5.857, "c": 14.003}, "sites": [["Bi", "6a", 0, 0, 0.25], ["In", "6b", 0, 0, 0], ["O", "18e", 0.3903, 0, 0.25]]}}, "ground_state": {"method": "r²SCAN", "program": "dft", "energy_above_hull_meV_per_atom": 31, "magnetic_order": "none"}, "notes_on_the_results": {"notes": ["The path has a gap at every point that was calculated.", "Another reference, in space group R-3c, lies 245 meV per atom above the crystal. Its unrelaxed path's barrier is 245 meV per atom. By that route the polarisation would be 54.7 μC/cm² along −c, since other atoms end in other places, and so more or less charge is carried across the crystal.", "Another reference, in space group Pm-3m, lies 473 meV per atom above the crystal. Its unrelaxed path's barrier is 473 meV per atom. It gives the same polarisation.", "The search went on to far references, which take a large shear, or a shift of over 1.2 Å for some atom or 0.56 Å as a root mean square. Their paths' values are printed only for comparison, since a real crystal may well not switch by so long a route.", "A far one, in space group C2/c, lies 297 meV per atom above the crystal. Its unrelaxed path's barrier is 297 meV per atom, and it carries 107 μC/cm².", "A far one, in space group Imma, lies 285 meV per atom above the crystal. Its unrelaxed path's barrier is 707 meV per atom, and it carries 54.7 μC/cm².", "The remaining notes are on the crystal's structure and ground state.", "Without spin–orbit coupling, a wide gap in r²SCAN of an oxide of Bi is typically within about 10% of the measured edge of absorption."]}, "run_times": {"this_property": ["r²SCAN relaxation, 9 runs (10 atoms): from 10 s (4×4×4 k-mesh, 2 steps) to 35 s (4×4×4 k-mesh, 13 steps) on 4 vCPUs (Intel Xeon), summing to 2.6 min.", "r²SCAN relaxation, 2 runs (10 atoms, 2 steps): 7 s (120 k-points) and 9 s (245 k-points) on 16 vCPUs (Intel Xeon).", "r²SCAN single point, 4 runs: from 7 s (5 atoms, 9×9×9 k-mesh) to 19 s (10 atoms, 256 k-points) on 4 vCPUs (Intel Xeon), summing to 54 s.", "r²SCAN single point with band energies, 10 runs: from 5 s (5 atoms, 500 k-points, bands at 14 k-points) to 17 s (10 atoms, 4×4×4 k-mesh, bands at 62 k-points) on 4 vCPUs (Intel Xeon), summing to 2.0 min.", "r²SCAN single point with band energies, 2 runs (10 atoms): 9 s (72 k-points, bands at 131 k-points) and 13 s (144 k-points, bands at 229 k-points) on 16 vCPUs (Intel Xeon).", "r²SCAN single point with Berry-phase polarisation, 30 runs (10 atoms): from 12 s to 37 s (both of those: 6×6×6 k-mesh) on 4 vCPUs (Intel Xeon), summing to 12 min.", "r²SCAN single point with Berry-phase polarisation, 9 runs (10 atoms, 8×8×8 k-mesh): 11 to 23 s each on 16 vCPUs, summing to 2.5 min.", "The learned potential PET-OMat, screening of polarisation-switching paths (10 atoms, 2 paths): 16 s on 4 vCPUs (AMD EPYC).", "Together these used 2.0 vCPU-hours."]}}